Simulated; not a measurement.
{"formula": "Tl2Sn2S3", "space_group": "C2/c", "property": "electric field gradients and quadrupole couplings", "method": {"name": "r²SCAN+rVV10", "program": "dft", "known_error": "In our tests on 74 crystals, 83 quadrupole couplings of various elements lay typically 10% from the measured ones, and within 25% four times in five, though small ones can be far off."}, "notes": ["The gradients are for atoms at rest. Vzz is the tensor's principal value of largest size. A coupling is the size of eQVzz/h, for the isotope's tabulated quadrupole moment Q (Stone, IAEA, INDC(NDS)-0833, 2021). A site's number counts its element's sites in the structure's order.", "Spin–orbit coupling is left out, which can move the gradients at and beside Tl and Sn. In our tests it moved some heavy elements' by next to nothing, and Bi's in Bi₂Se₃ by over half.", "We haven't compared a gradient at Tl with measurement, so the known error doesn't cover it.", "The remaining notes are on the crystal's structure and ground state.", "Without spin–orbit coupling, a narrow gap in r²SCAN+rVV10 of a compound of Sb, Te, Hg or Tl can be too wide as well as too narrow."], "caution": "Some of these results are doubtful; see the notes after them.", "values": {"sites": {"Tl": {"Vzz_1e21_V_per_m2": -9.67, "asymmetry": 0.81}, "Sn": {"Vzz_1e21_V_per_m2": -18.8, "asymmetry": 0.63}, "S1": {"Vzz_1e21_V_per_m2": -3.71, "asymmetry": 0.64, "Vzz_axis": "at 87° to its shortest bond (to Sn)", "isotope": "33S", "quadrupole_coupling_size_MHz": 6.23, "highest_NQR_line_MHz": 3.32}, "S2": {"Vzz_1e21_V_per_m2": -5.14, "asymmetry": 0.91, "Vzz_axis": "at 86° to its shortest bond (to Sn)", "isotope": "33S", "quadrupole_coupling_size_MHz": 8.62, "highest_NQR_line_MHz": 4.87}}}, "structure": {"cell": {"a": 14.218, "b": 7.952, "c": 7.044, "beta": 106.02}, "sites": [["Tl", "8f", 0.1181, 0.1061, 0.015], ["Sn", "8f", 0.1202, 0.369, 0.4569], ["S", "4e", 0, 0.5877, 0.25], ["S", "8f", 0.2262, 0.4186, 0.1874]], "relaxed_in": "r²SCAN+rVV10", "starting_structure": "a calculated one from the Materials Project"}, "ground_state": {"method": "r²SCAN+rVV10", "program": "dft", "energy_above_hull_meV_per_atom": 0, "magnetic_order": "none"}, "notes_on_the_results": {"notes": ["By Löwdin's projections, S1's p orbital along the axis of Vzz holds 1.63 electrons, and the two across it 1.49 each on average; S2's p orbital along the axis of Vzz holds 1.63 electrons, and the two across it 1.49 each on average. These counts move charge from anions to cations, so they compare only between sites with like neighbours, and to about 0.03 electron. In our tests an imbalance of under 0.2 electron followed the gradient poorly.", "Where the asymmetry is near 1, Vzz's sign and axis say little."]}, "run_times": {"this_property": ["r²SCAN+rVV10 single point with electric field gradients (14 atoms, 120 k-points): 10 s on 16 vCPUs (AMD EPYC).", "r²SCAN+rVV10 single point (14 atoms, 120 k-points): 14 s on 16 vCPUs (AMD EPYC).", "Together these used 6.4 vCPU-minutes."]}}